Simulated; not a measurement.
{"formula": "YAg8In3", "space_group": "P3m1", "property": "orbital make-up of the electronic states", "method": {"name": "r²SCAN, with Löwdin's projections of the states", "program": "our DFT code", "known_error": "In our tests on 61 crystals, our DFT code and VASP agreed within 0.05 eV on a centre and 1 point on a share nine times in ten, but another choice of orbitals often changes a share by 10 to 60% of itself, and typically moves a centre by 0.1 eV, or by 0.3 for an early metal's d and 0.7 for a metal's p."}, "notes": ["Our DFT code projects the states on free atoms' orbitals, made orthogonal by Löwdin's method, and our own script averages over energy, so counts and shares are approximate.", "A shell's centre is the mean energy of the middle 80% of its filled states, over all its element's atoms, and its marks are the means around their 10% and 90% points. Its count includes its share of the bonds, so a formally empty shell has one too.", "Energies are from the Fermi level, and states are counted down to −12 eV, or −17 for Y 4d, In 5s and In 5p. A shell may have gaps between its marks, so its centre is a mean and needn't be a level. Weight in a distant band can pull a mark far out, and the centre too.", "Densities of states are of both spins, and are converged to about 5%, except beside narrow peaks and in dips. Those at the Fermi level are averaged over about 0.1 eV, so beside a steep edge they take in its tail.", "The rest of the states lies in shells that aren't named, such as most elements' outer s, or in no orbital, as between the atoms. Most metals' empty p shells aren't projected on, so their neighbours' counts and shares take in part of that weight.", "The d shell of Y is wide enough to take in part of the neighbours' states, so its weight in the filled states and at the Fermi level can be too high.", "These states are calculated without spin–orbit coupling, which would split In 5p."], "values": {"filled_shells": {"Y 4d": {"electrons_per_atom": 2.1, "centre_eV": -2.48, "lower_mark_eV": -6.1, "upper_mark_eV": -0.3}, "Ag 4d": {"electrons_per_atom": 9.8, "centre_eV": -4.99, "lower_mark_eV": -6.3, "upper_mark_eV": -3.7}, "In 5s": {"electrons_per_atom": 1.4, "centre_eV": -5.19, "lower_mark_eV": -7.8, "upper_mark_eV": -1.4}, "In 5p": {"electrons_per_atom": 2.4, "centre_eV": -2.92, "lower_mark_eV": -6.4, "upper_mark_eV": -0.4}}, "states_at_the_fermi_level_per_eV_per_atom": 0.22, "mean_states_per_eV_per_atom_in_ranges_from_the_fermi_level": {"−1.5 to 0 eV": 0.36, "−0.3 to 0 eV": 0.29, "0 to 0.3 eV": 0.25, "0 to 1.5 eV": 0.38}, "shares_at_the_fermi_level_percent": {"In 5p": 34, "Y 4d": 17, "In 5s": 10, "Ag 4d": 9, "the rest": 30}, "states_at_the_fermi_level_per_eV_per_atom_of_its_element": {"Y 4d": 0.45, "Ag 4d": 0.031, "In 5s": 0.09, "In 5p": 0.31}}, "structure": {"cell": {"a": 5.561, "c": 8.972}, "sites": [["Y", "1a", 0, 0, 0], ["Ag", "1b", "1/3", "2/3", 0.0717], ["Ag", "1b", "1/3", "2/3", 0.5689], ["Ag", "3d", 0.1631, 0.8369, 0.3213], ["Ag", "3d", 0.5028, 0.4972, 0.8175], ["In", "1a", 0, 0, 0.6276], ["In", "1c", "2/3", "1/3", 0.1289], ["In", "1c", "2/3", "1/3", 0.509]], "relaxed_in": "r²SCAN", "starting_structure": "a calculated one from the Alexandria database"}, "ground_state": {"method": "r²SCAN", "program": "our DFT code", "energy_above_hull_meV_per_atom": 81, "magnetic_order": "none"}, "notes_on_the_results": {"notes": ["Within 1.5 eV of the Fermi level the density of states, per eV and atom and averaged over about 0.1 eV, is highest (0.61) at the upper end of that range. Within 1.5 eV of the Fermi level it is lowest (0.22) at +0.05 eV."]}, "run_times": {"this_property": ["Our DFT code, r²SCAN single point with density of states (12 atoms, 256 k-points, 1,568-point k-mesh for the density of states): 28 s on 16 vCPUs (AMD EPYC)."]}}